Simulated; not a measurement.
{"formula": "Hf2Fe2Al", "space_group": "Immm", "property": "relaxed structure and formation energy", "method": {"name": "r²SCAN", "program": "dft", "known_error": "On magnetic metals in our tests, it missed measured formation enthalpies by 0.08 eV per atom and volumes by 2% on average. Its competing phases and elements may have used any of our builds. Put on one zero, their energies agreed within 0.13 meV per atom in nine of ten, but about one magnetic run in fifty ended in another state."}, "notes": ["A learned potential took the relaxation's first steps, and DFT finished it. No distortion of lower symmetry was looked for, except any that an order of spins or orbitals brings, so the crystal may be unstable against one.", "The values with spin–orbit coupling rest on a further run, with no atom moved and the spins started along c. All the others leave it out.", "The hull is built from a list of measured and predicted phases of these elements, in the same method. Most of those were relaxed by a learned potential and then loosely by DFT, which in a few left the potential's cell as it was.", "In our tests the cohesive energies of 22 transition metals missed by 0.4 eV per atom on average, and a compound carries its elements' errors in proportion.", "The states at the Fermi level are averaged over about 0.1 eV.", "The formation energy is relative to hcp Hf, ferromagnetic bcc Fe and fcc Al.", "Our list of phases has no other structure of this formula, so none was compared.", "r²SCAN puts the magnetic metals Cr, Fe and Co too low in energy beside many of their compounds, so one that has been made can seem unstable, most of all where that element is among its competing phases. In our tests, the formation energies of CoSb, Co₂P, Zr₂Co, HfCo₂, FeGe, FeSi and Cr₃Si lay about 0.1 to 0.2 eV per atom above measured ones, but those of Pt's alloys with Cr or Fe (CrPt₃, FePt, FePt₃ and Fe₃Pt) lay about as far below.", "r²SCAN can give a metal moments that are too large, or that the real one lacks, and can choose the wrong order."], "caution": "Some of these results are doubtful; see the notes after them.", "values": {"formation_energy_eV_per_atom": -0.199, "energy_above_hull_meV_per_atom": 148, "cohesive_energy_eV_per_atom": 5.33, "band_gap_eV": 0.0, "states_at_fermi_level_per_eV_per_atom": 0.53, "unenhanced_sommerfeld_coefficient_mJ_per_K2_per_mol_of_atoms": 1.26, "density_g_per_cm3": 10.14, "volume_Å3_per_atom": 16.24, "magnetic_order": "antiferromagnetic", "kind_of_order_is_decided_in_this_method": true, "net_moment_μB_per_formula_unit": 0.0, "formation_energy_with_spin_orbit_eV_per_atom": -0.205, "band_gap_with_spin_orbit_eV": 0.0, "states_at_fermi_level_with_spin_orbit_per_eV_per_atom": 0.54, "dimensions_of_bonding": 3, "is_polar": false, "nearest_neighbours_Å": {"Fe–Fe": 2.24, "Fe–Al": 2.49, "Hf–Fe": 2.75}, "neighbours": {"Hf": "6 Fe (2 at 2.75 and 4 at 2.78 Å), 4 Al (2 at 3.04 and 2 at 3.07 Å) and 5 Hf (1 at 3.15 and 4 at 3.37 Å)", "Fe": "1 Fe at 2.24 Å, 2 Al at 2.49 Å and 6 Hf (2 at 2.75 and 4 at 2.78 Å)", "Al": "4 Fe at 2.49 Å and 8 Hf (4 at 3.04 and 4 at 3.07 Å) [distorted icosahedron]"}, "lowest_mixture_of_other_formulas": [{"formula": "Hf2Fe3Al", "space_group": "P6_3/mmc", "share_of_atoms": 0.48, "formation_energy_eV_per_atom": -0.335, "structure_is_by_analogy": true}, {"formula": "Hf4Al3", "space_group": "P6/mmm", "share_of_atoms": 0.28, "formation_energy_eV_per_atom": -0.446, "structure_is_from": "the Materials Project"}, {"formula": "HfFe2", "space_group": "Fd-3m", "share_of_atoms": 0.24, "formation_energy_eV_per_atom": -0.256, "structure_is_from": "the Materials Project"}], "energy_above_that_mixture_meV_per_atom": 148}, "structure": {"cell": {"a": 4.011, "b": 5.2, "c": 7.784}, "sites": [["Hf", "4i", 0, 0, 0.2979], ["Fe", "4g", 0, 0.2843, 0], ["Al", "2b", 0, 0.5, 0.5]], "relaxed_in": "r²SCAN", "before_relaxation": {"source": "a calculated one from the Alexandria database", "space_group": "Immm", "cell": {"a": 4.009, "b": 5.178, "c": 7.659}, "sites": [["Hf", "4i", 0, 0, 0.2901], ["Fe", "4g", 0, 0.2915, 0], ["Al", "2b", 0, 0.5, 0.5]]}}, "notes_on_the_results": {"notes": ["In its magnetic order, a distortion strains the crystal by up to 0.2% and shifts atoms by up to 0.03 Å, which is averaged out in the structure that is given."]}, "run_times": {"relaxation_and_ground_state": ["The learned potential PET-OMat, first guess at the structure, which DFT may not use (5 atoms): 9 s on 4 vCPUs (Intel Xeon).", "r²SCAN single point, 12 runs: from 11 s (5 atoms, 576 k-points, light settings) to 50 s (10 atoms, 216 k-points, spin-polarised, light settings) on 4 vCPUs (Intel Xeon), summing to 4.7 min.", "r²SCAN single point, 14 runs (spin-polarised): from 5 s (10 atoms, 288 k-points, light settings) to 53 s (20 atoms, 360 k-points) on 16 vCPUs, summing to 5.3 min.", "r²SCAN relaxation, 3 runs (spin-polarised): from 7 s (5 atoms, 576 k-points, 9 steps) to 22 s (20 atoms, 120 k-points, 5 steps) on 16 vCPUs (AMD EPYC), summing to 38 s.", "r²SCAN relaxation (5 atoms, 576 k-points, 7 steps): 23 s on 4 vCPUs (Intel Xeon).", "r²SCAN single point, 2 runs (5 atoms, spin-polarised, light settings): 57 s (432 k-points) and 83 s (576 k-points) on 4 vCPUs (Intel Xeon).", "r²SCAN single point with band energies (20 atoms, 360 k-points, bands at 215 k-points, spin-polarised): 2.0 min on 16 vCPUs (Intel Xeon).", "r²SCAN single point with density of states (20 atoms, 60 k-points, 480-point k-mesh for the density of states, spin-polarised): 46 s on 16 vCPUs (Intel Xeon).", "r²SCAN+SOC single point with density of states (20 atoms, 60 k-points, 480-point k-mesh for the density of states): 3.6 min on 16 vCPUs (Intel Xeon).", "Together these used 3.8 vCPU-hours."]}}